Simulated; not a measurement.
{"formula": "Ca2YGa6", "space_group": "P6/mmm", "property": "optical response and colour of a metal", "method": {"name": "r²SCAN", "program": "dft", "known_error": "In our tests on 21 metals, its reflectance near 633 nm missed the measured one by 4 percentage points in the median, but by 19 to 28 in copper, TiN and AuAl₂, and in an earlier test by 38 in VN."}, "notes": ["The spectrum is that of independent particles, without local fields or spin–orbit coupling. The free electrons' damping isn't calculated, but taken as 0.1 eV. The transitions between bands are smeared by 0.1 eV, and their lifetimes, which would smooth peaks and dips, are left out.", "A reflectance is a flat surface's at normal incidence, and the colour is that of its mirror reflection in daylight. They and ε are means over polarisations. The film is free-standing and has that mean ε, and the sunlight is AM1.5G. The sphere is far smaller than the wavelength, and a value for a range is a mean over photon energy. The dip is the lowest clear local minimum from 390 to 750 nm, and its place is only rough.", "The lowest plasmon is taken as the first energy at which ε₁ rises through zero with an ε₂ under 2, or under 5 if that zero is sharp. The strongest peak of energy loss can lie far higher. Over 8 eV ε₁ often grazes zero, so the plasmon can be many eV wide, and another zero could have counted. Its energy hasn't been tested against measurement."], "values": {"unscreened_plasma_energy_of_free_electrons_eV": 3.56, "polarisation_of_plasmon_and_onset": "none, as they are those of the mean ε", "lowest_plasmon_eV": 13.44, "interband_onset_eV": null, "reflectance_percent": {"450 nm": 36, "550 nm": 45, "633 nm": 49, "650 nm": 49}, "permittivity_at_633_nm": {"ε1": -0.83, "ε2": 21}, "dip_in_reflectance": {"wavelength_nm": 460, "reflectance_percent": 36}, "interband_ε2": {"0.5 eV": 35, "0.75 eV": 18, "1 eV": 15, "1.25 eV": 18, "1.5 eV": 22, "2 eV": 20, "3 eV": 12, "5 eV": 7.8}, "plasmonic_quality_−ε1/ε2_at_633_nm": 0.04, "colour_CIELAB": {"L*": 73, "a*": 2, "b*": 10, "C*": 10}, "sunlight_absorbed_by_an_opaque_piece_percent": 51, "daylight_through_a_10_nm_film_percent": 34, "width_of_hyperbolic_range_eV": 0.0, "absorption_of_a_small_sphere_in_water_um2_per_um3": {"400 to 700 nm": 15, "700 to 1350 nm": 7.4}, "mean_interband_ε2_from_800_to_2500_nm": 19}, "structure": {"cell": {"a": 7.297, "c": 4.311}, "sites": [["Ca", "2c", "1/3", "2/3", 0], ["Y", "1a", 0, 0, 0], ["Ga", "6k", 0.3314, 0, 0.5]], "relaxed_in": "r²SCAN", "starting_structure": "a calculated one from the Alexandria database"}, "ground_state": {"method": "r²SCAN", "program": "dft", "energy_above_hull_meV_per_atom": 23, "magnetic_order": "none"}, "notes_on_the_results": {"notes": ["The free electrons' plasma energy is 3.56 eV (3.5 across c and 3.6 along c). The mean ε₁ first rises through zero at 0.94 eV, but with an ε₂ of 17 that is too damped to count as a plasmon. The lowest zero that is sharp, or has little loss, is the plasmon at 13.44 eV.", "Up to 8 eV, the mean ε₂ of the transitions between bands has local peaks of 22 at 1.5 eV and 16 at 3.4 eV. It is already over 1 at 0.3 eV, the lowest energy that is looked at, so no onset is given. A clear window, in which it stays under 1 just above the plasmon, is looked for only where the plasmon lies under 5 eV.", "At 633 nm, by axis, ε is −2.3 + 29i across c and 2.1 + 5.2i along c. Depending on the polarisation, it reflects 61% across c and 25% along c, a contrast of 36 points.", "Between 0.5 and 5 eV, a small sphere of it in water absorbs with its most prominent peak at 2.56 eV, where its cross-section for each volume is 19 μm² per μm³ and ε is 0.60 + 12i for the polarisation that absorbs most. By 5 eV that cross-section has risen further, to 63. The sphere's plasmon needs ε₁ near −3.5 and a small ε₂.", "From 3.42 eV to 4.46 eV, ε₁ is negative for one polarisation and positive for another, and that is the widest of several such stretches. But to count as hyperbolic it has to be larger in size than ε₂ in both, and no such range is 0.05 eV wide. Within that stretch it comes nearest at 3.97 eV, where ε is −4.7 + 13i across c and 4.2 + 11i along c."]}, "run_times": {"this_property": ["r²SCAN single point with independent-particle optics (9 atoms, 360 k-points, 128 bands, k·p interpolation between the k-points): 2.0 min on 4 vCPUs (Intel Xeon)."]}}